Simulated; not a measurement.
{"formula": "GeRuSe", "space_group": "Pmn2_1", "property": "piezoelectric response", "method": {"name": "r²SCAN, from the Berry phases and stresses of strained cells, the Born charges and the vibrations at Γ, at 0 K", "program": "dft", "known_error": "In our tests of r²SCAN on three crystals like wurtzite, d₃₃ was 2 to 20% from the measured one, and a soft crystal's coefficients, or those whose electrons' and atoms' parts largely cancel, can be much further off."}, "notes": ["The coefficients are the independent ones of one domain, in Voigt's notation, with x along a and y in the plane of a and b. e is for a held strain, and d for a free crystal. Both change sign in the inverted crystal."], "caution": "Some of these results are doubtful; see the notes after them.", "values": {"largest_longitudinal_e_C_per_m2": 0.93, "largest_longitudinal_d_pC_per_N": 2.9, "largest_shear_d_pC_per_N": 5.1, "size_of_hydrostatic_d_pC_per_N": 3.8, "largest_longitudinal_g_mV_m_per_N": 11.3, "largest_thickness_coupling_k2_percent": 1.0, "largest_shear_thickness_coupling_k2_percent": 1.3, "largest_clamped_film_e31f_C_per_m2": 0.34, "largest_harvesting_figure_GPa": 0.42, "e_C_per_m2": {"e15": 0.1, "e24": 0.63, "e31": 0.31, "e32": 0.56, "e33": 0.77}, "d_pC_per_N": {"d15": 1.5, "d24": 5.1, "d31": 0.5, "d32": 1.2, "d33": 2.0}, "elastic_constants_GPa": {"C11": 236, "C12": 88.6, "C13": 38.4, "C22": 271, "C23": 93.3, "C33": 316, "C44": 125, "C55": 65.9, "C66": 112}}, "structure": {"cell": {"a": 3.025, "b": 5.504, "c": 6.245}, "sites": [["Ge", "2a", 0, 0.0681, 0], ["Ru", "2a", 0, 0.2595, 0.348], ["Se", "2a", 0, 0.4218, 0.728]], "relaxed_in": "r²SCAN", "starting_structure": "a calculated one from the Alexandria database"}, "ground_state": {"method": "r²SCAN", "program": "dft", "energy_above_hull_meV_per_atom": 34, "magnetic_order": "none"}, "notes_on_the_results": {"notes": ["The longitudinal e is largest in size along (x, y, z) = (0.00, 0.65, 0.76), at +0.93 C/m². Of that, +0.25 comes from the electrons with the atoms held, and +0.68 from the atoms' shifts, to which the vibration at 282 cm⁻¹ (48% Ru, 40% Se and 12% Ge, by kinetic energy) gives +0.35.", "A plate's most nearly longitudinal thickness vibration has a coupling k² of up to 1.0%, with the plate's normal along (x, y, z) = (0.00, 0.69, 0.72). Along it, the static permittivity with the cell held is 29.1, and the stiffness against stretching is 319 GPa. A shear thickness vibration's k² is up to 1.3%, with the normal along b. Its motion is along (x, y, z) = (0.00, 0.00, 1.00), with an e of 0.63 C/m² in size and a stiffness at zero field of 125 GPa. The static permittivity along that normal is 27.9.", "In a film that its substrate holds in the plane, the transverse coefficient e₃₁,f, which is the charge on its faces for a stretch in the plane, is up to 0.34 C/m² in size, with the film's normal along c. With that normal, e₃₁,f is +0.34 C/m² for a stretch along (x, y, z) = (0.00, 1.00, 0.00), against +0.22 for one across that. Of the +0.34, +0.34 comes from the electrons with the atoms held, and 0.00 from the atoms' shifts. The harvesting figure e₃₁,f²/ε is up to 0.42 GPa, with the normal along c, where the film's relative permittivity is 30.4.", "In size, the largest longitudinal d is 2.9 pC/N, along (x, y, z) = (0.00, 0.71, 0.70). The largest voltage coefficient g of a plate with electrodes on its faces, which is d over the free crystal's permittivity, both along its normal, is 11.3 mV m/N, along (x, y, z) = (0.00, 0.73, 0.69). The largest shear coefficient of any cut is 5.1 pC/N in size, with the field along b, and the shear in a plane that contains the field. The hydrostatic coefficient, which is the polarisation that an equal pressure on all sides gives, is 3.8 pC/N in size. For a field along the polar axis, in whichever sense gives the larger result, the least of the three principal strain coefficients is 0.5 pC/N. That is no further from zero than its error of 0.8 pC/N, so its sign isn't settled.", "The remaining notes are on the crystal's structure and ground state.", "At its size, the gap in r²SCAN is typically 20 to 40% too narrow, by our tests, and can be under half the real one."]}, "run_times": {"this_property": ["r²SCAN DFPT Γ-point phonons, permittivity and Born charges with their ground state (6 atoms, 224 k-points, further k-points of its own for the field's response): 24 s on 16 vCPUs (AMD EPYC).", "r²SCAN single point with Berry-phase polarisation, 7 runs (6 atoms, 960 k-points): 53 to 82 s each on 4 vCPUs (Intel Xeon), summing to 8.3 min.", "Together these used 39 vCPU-minutes."]}}